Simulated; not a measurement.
{"step": "CH3OH* + F* → CH3O* + HF*", "face": "Ir(111)", "about": "Part of a network of reactions for the thermal atomic layer deposition of Ir on itself. The slab was cut from the crystal at rev-vdW-DF2's lattice (a = 3.859 Å), and is 11.1 Å thick, with its lowest 67% of atoms held. In rev-vdW-DF2's tests of this slab with Cl, CO and an adatom, a finer k-mesh than the energies' moved an energy of adsorption by up to 0.02 eV (1.0%), a wider cell (where the site was the same) by 0.05 eV (2.3%), and more held layers by 0.06 eV (2.9%), where the percentages are of those energies' mean size.", "method": "Plane-wave PAW DFT in our DFT code. rev-vdW-DF2 made the structures and vibrations, from starts that learned potentials proposed, and r²SCAN+rVV10, optB88-vdW and RPBE are single points on those structures. optB88-vdW is close kin to rev-vdW-DF2, so their agreement shows little, and RPBE has no dispersion, so it binds large fragments too weakly. A star marks what is adsorbed. Each fragment is alone in its cell on a clean face, where a film that grows is crowded and rough. Energies are electronic, with no zero-point energy unless they say so. The slab is Ir96, with its lowest 64 atoms held, in a cell of 1.03 nm² by 27.5 Å, with a dipole correction. Its k-mesh is 2×2 shifted for structures and 3×3 shifted for energies, which are extrapolated from a Gaussian smearing of 0.2 eV. Each energy had a search for lower electronic states. rev-vdW-DF2's also tested for a magnet, and the other methods have spin only where it found one. Wavenumbers are with the slab held still, so by the reduced mass the stretch of a bond to one of its atoms is too low, by up to about half where that atom is much the lighter. Reactants and products are each at their lowest found, and apart, from runs that aren't among those timed here. Atoms count as bonded within 1.22 times the sum of their covalent radii plus 0.1 Å, and hollows of different stacking aren't told apart.", "search": "The learned potential PET-MAD began 18 scans and 40 guesses with the bonds half made, and refined the lowest, which it also tried at 24 other places. Another learned potential climbed from 32 copies of the lowest tops. DFT tried 4 of the lowest paths, and a lower one may exist. Moves between sites and conformers are taken to be faster than the step. One calculator jumped between all these structures, which is the likely cause of any warning on its trajectory's energy.", "known_errors": ["Against 15 barriers of small molecules on Ru, Rh, Ir and NiAl, derived from measurements (three are those of functionals that match molecular beams, one of them RPBE), the mean absolute error was 0.41 eV (46% of the mean size) in rev-vdW-DF2, 0.50 (55%) in r²SCAN+rVV10, 0.35 (39%) in optB88-vdW and 0.16 (18%) in RPBE. On average rev-vdW-DF2 put the 7 from the gas 0.56 eV (77%) too low, the 5 splittings on the surface 0.29 eV (31%) too low and the 3 recombinations 0.28 eV (22%) too high. In rev-vdW-DF2, 29 differences between them of over 0.2 eV (0.87 on average) were 58% off, and 86% had the right sign. So rev-vdW-DF2 missed our pass mark (0.2 eV and 25%, with differences under 50% off and 85% right in sign). RPBE met it. Trends between faces are barely tested. No measured case had a halogen, a precursor or a large ligand, or was on Mo or a silicide.", "A random 162 steps were searched again on PET-MAD alone, about three times as hard and from another seed. In rev-vdW-DF2 its top was over 0.1 eV lower (about 14% of a typical barrier) in 24, and that much higher in 11. Only 10 of the lower ones were converged saddles that lead to the products, and those were at most 0.5 eV lower.", "As a test of the program alone, VASP made r²SCAN+rVV10 single points on the same structures for 1099 steps of smaller fragments without spin. Its barriers differed from our DFT code's by a mean 0.004 eV (0.6% of their mean size), and by at most 0.03."], "outcome": "The top is a saddle that was converged on DFT's forces, with a negative curvature along its mode. DFT relaxations from its two sides gave the structures before and after it. Those could stop at 0.05 eV/Å, so either may be a shelf and no true minimum.", "top_above_the_reactants_eV": {"rev-vdW-DF2": 0.2, "r²SCAN+rVV10": 0.3, "optB88-vdW": 0.22, "RPBE": 0.18, "range": "0.12 eV, 53% of their mean size (0.10 eV without RPBE)"}, "reaction_energy_eV": {"rev-vdW-DF2": 0.24, "r²SCAN+rVV10": 0.33, "optB88-vdW": 0.28, "RPBE": 0.21, "range": "0.12 eV, 45% of their mean size (0.09 eV without RPBE)", "signs": "agree"}, "rates": {"about": "By transition-state theory, at kT/h over the highest in free energy of the top and the two sides, with no tunnelling, diffusion or count of equivalent paths. Where two fragments meet, a constant is per site, and is to be multiplied by both coverages. The adsorbate's atoms vibrate harmonically on a rigid slab, with imaginary modes and those under 50 cm⁻¹ raised to that, which understates the entropy of what is loosely bound.", "°C": [200, 300, 400], "forward": {"rev-vdW-DF2_zero_point_change_to_the_top_eV": -0.1, "rev-vdW-DF2_prefactor_over_the_top_at_300_°C_per_s": "3.1e+13", "log10_rate_constant_per_s": {"rev-vdW-DF2": [12.3, 12.6, 12.8], "r²SCAN+rVV10": [11.3, 11.7, 12.1], "optB88-vdW": [12.1, 12.4, 12.7], "RPBE": [12.5, 12.8, 13.0], "range": [1.2, 1.1, 0.9], "range_without_RPBE": [1.0, 0.9, 0.7]}}, "backward": {"rev-vdW-DF2_zero_point_change_to_the_top_eV": -0.01, "rev-vdW-DF2_prefactor_over_the_top_at_300_°C_per_s": "2.0e+12", "log10_rate_constant_per_s": {"rev-vdW-DF2": [12.8, 12.7, 12.7], "r²SCAN+rVV10": [12.7, 12.7, 12.6], "optB88-vdW": [13.0, 12.9, 12.8], "RPBE": [12.7, 12.7, 12.6], "range": [0.3, 0.2, 0.2], "range_without_RPBE": [0.3, 0.2, 0.2]}}}, "in_rev-vdW-DF2": {"apart": {"CH3OH*": "O to 1 Ir", "F*": "F to 1 Ir", "CH3O*": "O to 3 Ir", "HF*": "no bond to the slab"}, "along_the_path": {"before": {"eV_against_the_top_on_the_structures_mesh": -0.74, "parting_O5–H6_Å": 1.03, "forming_H6–F7_Å": 1.45, "bonded": "O to 1 Ir; F to 1 Ir"}, "top": {"eV_against_the_top_on_the_structures_mesh": 0.0, "parting_O5–H6_Å": 2.38, "forming_H6–F7_Å": 0.94, "bonded": "O to 2 Ir"}, "after": {"eV_against_the_top_on_the_structures_mesh": -0.13, "parting_O5–H6_Å": 3.72, "forming_H6–F7_Å": 0.95, "bonded": "O to 3 Ir"}}, "at_the_top": {"bonds_to_the_slab_Å": {"O5–Ir(s)": [2.14, 2.15]}, "own_bonds_Å": {"C1–H2": 1.11, "C1–H3": 1.1, "C1–H4": 1.1, "C1–O5": 1.44, "H6–F7": 0.94}, "bader_charge_e": -0.42, "bader_charges_e": {"C1": 0.45, "H2": 0.02, "H3": 0.04, "H4": 0.06, "O5": -0.94, "H6": 0.67, "F7": -0.72}, "work_function_eV": {"clean": 5.75, "with_it": 5.72}, "d_band_centre_of_the_bonded_atoms_when_clean_eV": -2.13, "largest_move_of_a_slab_atom_Å": 0.09, "wavenumbers_cm-1": "225i 25 54 94 98 119 177 247 262 314 376 934 1095 1117 1390 1400 1412 2860 2979 3026 3685", "structure_Å": "C1 0.00 0.00 2.84; H2 0.92 -0.52 2.52; H3 -0.63 -0.69 3.42; H4 0.25 0.89 3.44; O5 -0.76 0.44 1.70; H6 -1.81 2.43 2.46; F7 -1.70 2.80 3.32; Ir(s) -1.23 -0.85 0.06; Ir(s) 0.12 1.49 0.06"}}, "notes": ["In rev-vdW-DF2, r²SCAN+rVV10, optB88-vdW the top lies below the reactants or the products, so the barrier is only the rise to the higher of those."], "notes_on_the_results": {"doubts": ["The minimum just before the top, with the reactants side by side, lies 0.52 eV below them apart, so the barrier from there is that much higher."]}, "run_times": ["a search for a fragment's poses with the learned potential PET-MAD (102 atoms): 256 s on 16 vCPUs (AMD EPYC).", "a search for a step's saddles with the learned potential PET-MAD (103 atoms): 3,446 s on 16 vCPUs (AMD EPYC).", "rev-vdW-DF2 search for a saddle and its ends in our DFT code, with the learned potential PET-MAD choosing the steps, 2 runs (103 atoms): 1,102 to 2,058 s each on 16 vCPUs (AMD EPYC).", "rev-vdW-DF2 relaxation of a slab in our DFT code (96 atoms): 58 s on 16 vCPUs (AMD EPYC).", "rev-vdW-DF2 single point on a slab in our DFT code, with a search for lower electronic states, 3 runs (96 to 103 atoms): 30 to 640 s each on 16 vCPUs (AMD EPYC).", "r²SCAN+rVV10 single point on a slab in our DFT code, with a search for lower electronic states, 2 runs (96 to 103 atoms): 206 to 247 s each on 16 vCPUs (AMD EPYC).", "optB88-vdW single point on a slab in our DFT code, with a search for lower electronic states, 2 runs (96 to 103 atoms): 52 to 109 s each on 16 vCPUs (AMD EPYC).", "RPBE single point on a slab in our DFT code, with a search for lower electronic states, 2 runs (96 to 103 atoms): 39 to 70 s each on 16 vCPUs (AMD EPYC).", "searches for saddles and their ends with a learned potential, and not DFT (103 atoms): 26 s on one shared H100.", "rev-vdW-DF2 force constants of an adsorbate by finite differences in our DFT code, 2 runs (103 atoms): 528 to 664 s each on 16 vCPUs (AMD EPYC)."]}